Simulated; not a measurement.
{"formula": "Ba6In5N", "space_group": "R-3c", "property": "magnetic ground state among collinear orders", "method": {"name": "r²SCAN", "program": "dft", "known_error": "On metals with no moment on V to Ni or in an f shell in our tests, it told rightly whether a magnet has a net moment or is an antiferromagnet in 4 of 7, gave moments to 7 of 18 that have no magnetic order, and made weak magnets' moments several times too large. Its competing phases and elements may have used any of our builds. Put on one zero, their energies agreed within 0.13 meV per atom in nine of ten, but about one magnetic run in fifty ended in another state."}, "notes": ["The moments are spins alone, and a site's is that within a sphere whose radius is about 0.4 of its atom's shortest bond.", "A label such as In1 counts that element's sites, in the structure's order."], "caution": "Some of these results are doubtful; see the notes after them.", "values": {"magnetic_order": "antiferromagnetic", "kind_of_order_is_decided_in_this_method": true, "net_moment_μB_per_formula_unit": 0.0, "site_moments_μB": {"Ba": [0.01, -0.01], "In1": [0.09, -0.09], "In2": [0.02, -0.02]}, "list_of_orders": [{"order": "an opposed order", "energy_meV_per_magnetic_atom": -0.5}, {"order": "parallel spins", "energy_meV_per_magnetic_atom": 0}, {"order": "spins opposed in 1/3 of the In1–In1 pairs at 5.35 Å", "energy_meV_per_magnetic_atom": 1.2}]}, "structure": {"cell": {"a": 8.281, "c": 44.312}, "sites": [["Ba", "36f", 0.0182, 0.45, 0.2017], ["In", "12c", 0, 0, 0.1934], ["In", "18e", 0.7867, 0, 0.25], ["N", "6b", 0, 0, 0]], "relaxed_in": "r²SCAN", "starting_structure": "a measured one from the Crystallography Open Database"}, "ground_state": {"method": "r²SCAN", "program": "dft", "energy_above_hull_meV_per_atom": 0}, "notes_on_the_results": {"notes": ["By their coarse meshes of k-points, the list's energies can be several meV off.", "Spins are parallel out to 5.02 Å, and opposed in all of the In1–In1 pairs at 5.33 Å. Each spin is spread over several atoms or lies between them. The spin density's absolute value adds up to 1.62 μB per formula unit, and the moments within atomic spheres, without their signs, to 0.29. The state that counts as parallel spins has a net moment of 1.21 μB per formula unit. DFT often gives a metal weak moments that the real one lacks, so this one's may not be real.", "This is the lowest state found from ten collinear starts. The list's distances and energies, per magnetic atom, are from rougher runs with fewer k-points, on the structure relaxed from parallel spins. The order that ends lowest has all at 5.35 Å opposed. With the two compared states relaxed and with the full k-points, this state lies 12.5 meV per magnetic atom below parallel spins. Most of the moment lies outside the spheres of the atoms that count as magnetic, so these energies aren't couplings between those atoms' spins. The list leaves out the starts that lost their opposed spins, or that were compared only on other k-points. With the full k-points, the start that is lowest in the list ends 7.5 meV per magnetic atom above this order, before either is relaxed. On the structure relaxed from parallel spins, this order lies 11.9 meV per magnetic atom below them with the full k-points, and 11.3 below them with a finer mesh. The atoms that count as magnetic here are 2/5 of the In."]}}